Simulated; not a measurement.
{"formula": "KNp2Cl8", "space_group": "P-1", "property": "magnetic ground state among collinear orders", "method": {"name": "r²SCAN+U (U = 1 eV on Np)", "program": "dft", "known_error": "Our tests don't give its error for the magnetic order of a compound of Np or Pu, and it can choose the wrong order, or give one to a crystal that really has none."}, "notes": ["The moments are spins alone, and a site's is that within a sphere whose radius is about 0.4 of its atom's shortest bond.", "A label such as Cl2 counts that element's sites, in the structure's order.", "The values with spin–orbit coupling rest on a further run, with no atom moved and the spins started along c. All the others leave it out. A small change in an actinide's spin doesn't show that the coupling matters little.", "The polarisation is averaged over about 0.1 eV.", "The moments on neptunium are the spins alone, without the orbital moment, which opposes the spin and is usually as large or larger. The real moments on neptunium, and their order, may be quite different, or they may vanish."], "caution": "Some of these results are doubtful; see the notes after them.", "values": {"magnetic_order": "ferromagnetic", "kind_of_order_is_decided_in_this_method": false, "net_moment_μB_per_formula_unit": 7.0, "magnetisation_T": 0.28, "site_moments_μB": {"Np": 3.33, "Cl2": -0.03, "Cl3": -0.03}, "spin_polarisation_at_fermi_level_percent": 100, "whole_band_gap_of_the_insulating_spin_eV": 3.75, "with_spin_orbit": {"sizes_of_spin_moments_μB": {"Np": 3.19}, "net_spin_moment_μB_per_formula_unit": 6.74}, "without_it_on_the_same_k_points": {"sizes_of_spin_moments_μB": {"Np": 3.33}, "net_spin_moment_μB_per_formula_unit": 7.0}, "list_of_orders": [{"order": "parallel spins", "energy_meV_per_magnetic_atom": 0}, {"order": "spins opposed in none of the Np–Np pairs at 4.55 Å, all at 4.68 Å and none at 5.46 Å", "energy_meV_per_magnetic_atom": 0.5}, {"order": "spins opposed in none of the Np–Np pairs at 4.55 Å, none at 4.68 Å and all at 5.46 Å", "energy_meV_per_magnetic_atom": 1.8}, {"order": "spins opposed in none of the Np–Np pairs at 4.55 Å, all at 4.68 Å and all at 5.46 Å", "energy_meV_per_magnetic_atom": 1.8}]}, "structure": {"cell": {"a": 5.465, "b": 7.281, "c": 7.881, "alpha": 111.86, "beta": 93.87, "gamma": 97.01}, "sites": [["K", "1a", 0, 0, 0], ["Np", "2i", 0.4895, 0.6731, 0.3152], ["Cl", "2i", 0.0092, 0.7065, 0.224], ["Cl", "2i", 0.2214, 0.3808, 0.4107], ["Cl", "2i", 0.3585, 0.9344, 0.646], ["Cl", "2i", 0.4696, 0.6964, 0.9542]], "relaxed_in": "r²SCAN+U (U = 1 eV on Np)", "starting_structure": "a calculated one from the Alexandria database"}, "ground_state": {"method": "r²SCAN+U", "program": "dft", "energy_above_hull_meV_per_atom": 27}, "notes_on_the_results": {"notes": ["By their coarse meshes of k-points, the list's energies can be several meV off.", "The crystal's relaxation began in space group C2/m with 11 atoms in the primitive cell, and didn't keep that symmetry.", "The magnetic order is undecided, since the lowest states are too close to rank with confidence. One of them has opposed spins and no net moment, and the values are for another. The pairs that Cl bridges at over 140° are Np–Cl–Np at 5.46 Å (146°).", "This is the lowest state found from 17 collinear starts. The list's distances and energies, per Np, are from rougher runs with fewer k-points, on the structure relaxed from parallel spins. With the full k-points, and relaxed only where that promised a gain, the best other state lies 0.4 meV per Np higher. The list leaves out further states, from +8.0 up.", "The electrons with a U may settle in several states, and this is the lowest that a search found in this cell. The orbitals with a U have less symmetry than the starting structure, and the atoms were free to follow. An order of f orbitals can distort a crystal far more here than it really does.", "The ground state's Fermi level lies about 0.2 eV above a gap of about 0.6 eV, with 1 electron between them for every 11 atoms, and about 0.2 eV below a gap of about 1.5 eV, with 1 hole between them for every 11 atoms. It is a half-metal, with its gap in the minority spin.", "The crystal comes out as a metal with its U, which suits insulators: a U favours moments, and an order of charges or orbitals that would open a gap can be missed."]}}